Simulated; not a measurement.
{"formula": "CsCeTe4", "space_group": "P4/nbm", "property": "a calculation that gave no result", "of": {"calculation": "harmonic phonons", "settings": {"functional": "r2SCAN", "listed": true}}, "method": {"name": "harmonic phonons, for the crystal as relaxed in r²SCAN+rVV10", "program": "dft"}, "notes": ["The remaining notes are on the crystal's structure and ground state.", "r²SCAN leaves the 4f electron of trivalent Ce at the Fermi level, which can make an insulator a metal. A partly filled 4f shell has several states in r²SCAN, and a calculation can end in one that is up to 0.1 eV per atom above the lowest.", "Beside the open 4f shell of trivalent Ce, Eu or Yb, the gap in r²SCAN+rVV10 usually opens at the 4f levels, and was 4 to 8 times too narrow in our tests on five oxides.", "r²SCAN+rVV10 can choose the wrong magnetic order, or give one to a crystal that really has none."], "caution": "Some of these results are doubtful; see the notes after them.", "structure": {"origin_choice": 2, "cell": {"a": 6.982, "c": 9.48}, "sites": [["Cs", "2a", 0.25, 0.25, 0], ["Ce", "2b", 0.25, 0.25, 0.5], ["Te", "8m", 0.1085, 0.8915, 0.3003]], "relaxed_in": "r²SCAN+rVV10", "starting_structure": "a calculated one from the Open Quantum Materials Database"}, "ground_state": {"method": "r²SCAN+rVV10", "program": "dft", "energy_above_hull_meV_per_atom": 3, "magnetic_order": "ferromagnetic", "kind_of_order_is_decided_in_this_method": false}, "notes_on_the_results": {"notes": ["The spectrum isn't settled, since in the runs for the forces the crystal didn't keep the energy or the gap with which it relaxed.", "The remaining notes are on the crystal's structure and ground state.", "The magnetic order is undecided, since the states that were compared may fill their orbitals differently."]}, "run_times": {"this_calculation": ["r²SCAN+rVV10 single point (12 atoms, 6×6×6 k-mesh, spin-polarised): 2.4 min on 16 vCPUs (Intel Xeon)."]}}